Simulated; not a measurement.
{"series": "The electrode's outermost Ti site at interface 1, in a stack of amorphous SiO₂ between TiN(001) electrodes with 1.7 more O per nm², by what takes it", "what_changes": "what takes it", "about": "These values are gathered from the members' own records, and the series may have further members that aren't given here. A pair of members is compared in the methods that have both. The methods disagree on it if two put it in opposite orders, each by more than any stated margin, and it's otherwise too close to tell if one is within that margin. Signs are counted likewise. A percentage is null where the mean size is within the margin. Agreement between methods doesn't show that they're right.", "quantities": [{"quantity": "the formation energy at the electrode's Fermi level, with atoms from their elements, in eV", "methods_and_checks": ["Plane-wave PAW DFT, with waves that fade out about a cutoff of 510 eV and end at 561, a shifted 2×2×1 k-mesh and 0.2 eV of Gaussian smearing, extrapolated to none. The meta-GGA r²SCAN relaxed all the atoms, and so did the screened hybrid HSE06 for a defect that was put over 3.5 Å into the oxide. The other values, with the meta-GGA LAK's and the GGA PBEsol's, are single points on r²SCAN's structures. Each functional's last run had a search for lower electronic states, and a free spin unless a note says otherwise. A hybrid gives the oxide the widest gap of these, and is the least suited to the metal. Against 10 measured barriers for electrons, in stacks with stoichiometric interfaces, HSE06 was 1.34 eV off on average (42% of their size), mostly too low. That failed our check, as it did no better between like cases than predicting no change. Against 8 measured barriers for electrons, in stacks with oxidised interfaces, HSE06 was 0.80 eV off on average (25% of their size), mostly too low. That failed our check, as it did no better between like cases than predicting no change. A defect's shift of the barrier had the measured sign in 9 of 9 cases in HSE06, as a median over sites, though 7 of those medians were under 0.1 eV. No formation energy or size of a shift was checked. The cell is neutral, so any charge on the defect comes from the electrodes, whose Fermi level sets it. Every value is for this cell's 8.6 × 10¹³ defects per cm², with no correction to a lone defect. Inside the oxide that density favours smaller charges, lowers a positive defect's levels and raises a negative one's. No value has vibrations or temperature. The site lies in the electrode's outer plane at interface 1, where Ti110 had five N."], "members": [{"member": "Al", "HSE06": 1.9, "LAK": 1.8, "r²SCAN": 1.84, "PBEsol": 1.95}, {"member": "a vacancy", "HSE06": 3.36, "LAK": 3.11, "r²SCAN": 3.66, "PBEsol": 4.13}], "agreement": {"margin": 0.05, "all methods": {"on_each_member's_sign": {"agree": 2, "disagree": 0}, "on_each_pair's_order": {"agree": 1, "disagree": 0}}, "LAK against HSE06": {"on_each_member's_sign": {"agree": 2, "disagree": 0}, "on_each_pair's_order": {"agree": 1, "disagree": 0}, "mean_difference": -0.175, "mean_absolute_difference_as_percent_of_the_mean_size": 6.7, "mean_absolute_difference_in_changes_between_members_as_percent_of_their_mean_size": 10.3}, "r²SCAN against HSE06": {"on_each_member's_sign": {"agree": 2, "disagree": 0}, "on_each_pair's_order": {"agree": 1, "disagree": 0}, "mean_difference": 0.12, "mean_absolute_difference_as_percent_of_the_mean_size": 6.8, "mean_absolute_difference_in_changes_between_members_as_percent_of_their_mean_size": 24.7}, "PBEsol against HSE06": {"on_each_member's_sign": {"agree": 2, "disagree": 0}, "on_each_pair's_order": {"agree": 1, "disagree": 0}, "mean_difference": 0.41, "mean_absolute_difference_as_percent_of_the_mean_size": 15.6, "mean_absolute_difference_in_changes_between_members_as_percent_of_their_mean_size": 49.3}}}, {"quantity": "the shift of the electron barrier at the nearer interface, in eV", "methods_and_checks": ["Plane-wave PAW DFT, with waves that fade out about a cutoff of 510 eV and end at 561, a shifted 2×2×1 k-mesh and 0.2 eV of Gaussian smearing, extrapolated to none. The meta-GGA r²SCAN relaxed all the atoms, and so did the screened hybrid HSE06 for a defect that was put over 3.5 Å into the oxide. The other values, with the meta-GGA LAK's and the GGA PBEsol's, are single points on r²SCAN's structures. Each functional's last run had a search for lower electronic states, and a free spin unless a note says otherwise. A hybrid gives the oxide the widest gap of these, and is the least suited to the metal. Against 10 measured barriers for electrons, in stacks with stoichiometric interfaces, HSE06 was 1.34 eV off on average (42% of their size), mostly too low. That failed our check, as it did no better between like cases than predicting no change. Against 8 measured barriers for electrons, in stacks with oxidised interfaces, HSE06 was 0.80 eV off on average (25% of their size), mostly too low. That failed our check, as it did no better between like cases than predicting no change. A defect's shift of the barrier had the measured sign in 9 of 9 cases in HSE06, as a median over sites, though 7 of those medians were under 0.1 eV. No formation energy or size of a shift was checked. The cell is neutral, so any charge on the defect comes from the electrodes, whose Fermi level sets it. Every value is for this cell's 8.6 × 10¹³ defects per cm², with no correction to a lone defect. Inside the oxide that density favours smaller charges, lowers a positive defect's levels and raises a negative one's. No value has vibrations or temperature. The site lies in the electrode's outer plane at interface 1, where Ti110 had five N."], "members": [{"member": "Al", "HSE06": 0.01, "LAK": 0.0, "r²SCAN": -0.01, "PBEsol": 0.0}, {"member": "a vacancy", "HSE06": 0.07, "LAK": 0.09, "r²SCAN": 0.09, "PBEsol": 0.08}], "agreement": {"margin": 0.02, "all methods": {"on_each_member's_sign": {"agree": 1, "disagree": 0, "too_close_to_tell": 1}, "on_each_pair's_order": {"agree": 1, "disagree": 0}}, "LAK against HSE06": {"on_each_member's_sign": {"agree": 1, "disagree": 0, "too_close_to_tell": 1}, "on_each_pair's_order": {"agree": 1, "disagree": 0}, "mean_difference": 0.005, "mean_absolute_difference_as_percent_of_the_mean_size": 37.5, "mean_absolute_difference_in_changes_between_members_as_percent_of_their_mean_size": 50.0}, "r²SCAN against HSE06": {"on_each_member's_sign": {"agree": 1, "disagree": 0, "too_close_to_tell": 1}, "on_each_pair's_order": {"agree": 1, "disagree": 0}, "mean_difference": 0.0, "mean_absolute_difference_as_percent_of_the_mean_size": 50.0, "mean_absolute_difference_in_changes_between_members_as_percent_of_their_mean_size": 66.7}, "PBEsol against HSE06": {"on_each_member's_sign": {"agree": 1, "disagree": 0, "too_close_to_tell": 1}, "on_each_pair's_order": {"agree": 1, "disagree": 0}, "mean_difference": 0.0, "mean_absolute_difference_as_percent_of_the_mean_size": 25.0, "mean_absolute_difference_in_changes_between_members_as_percent_of_their_mean_size": 33.3}}}]}